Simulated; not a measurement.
{"material": "amorphous As₂₉Ge₁₀In₉Se₅₂", "nominal_atomic_percent": {"As": 29.0, "Ge": 10.0, "In": 9.0, "Se": 52.0}, "how_its_cells_were_made": "A learned potential (a NEP) cooled 6 melts of about 100 atoms (starting temperature 1200 K) at 0.7 K/ps, under 0.3 GPa, and another, PET-MAD, annealed them. VASP, in r²SCAN+rVV10 without spin, then relaxed each glass's atoms and volume at 0 K. The melts were cooled under a load, which was chosen to bring six trial glasses near their measured densities. So fast a quench leaves more disorder than a real glass has, and the composition may really crystallise or unmix.", "cell": "Number 2 of 6. One cell's values scatter about the glass's.", "atoms_in_the_cell": {"As": 29, "Ge": 10, "In": 9, "Se": 52}, "structure": {"method": "A learned potential's quench, last relaxed in r²SCAN+rVV10 by our DFT code.", "cubic_cell_side_angstrom": 14.188, "positions_angstrom": {"As": [[2.74, 6.97, 6.05], [3.01, 11.47, 11.13], [2.18, 12.04, 0.44], [12.31, 8.87, 9.91], [2.39, 3.53, 14.14], [6.38, 7.15, 6.2], [9.33, 8.61, 8.76], [13.23, 2.31, 2.45], [4.63, 5.35, 6.31], [8.68, 9.45, 13.16], [11.02, 1.03, 2.02], [6.86, 0.39, 11.27], [1.24, 12.25, 4.14], [3.97, 4.67, 10.55], [10.6, 12.15, 8.5], [1.05, 5.19, 5.65], [3.47, 7.25, 3.68], [2.12, 4.14, 3.68], [13.44, 5.52, 10.71], [8.23, 1.29, 4.23], [4.87, 6.17, 12.35], [14.0, 13.32, 11.04], [12.56, 4.1, 0.76], [0.25, 10.16, 5.02], [7.98, 5.56, 4.94], [2.23, 1.87, 4.69], [11.82, 7.11, 11.63], [13.08, 12.75, 3.33], [4.45, 4.98, 3.83]], "Ge": [[5.44, 1.77, 14.09], [2.61, 6.9, 12.96], [11.83, 5.39, 4.25], [4.0, 11.85, 8.91], [9.57, 11.86, 0.99], [5.08, 9.43, 12.94], [7.08, 13.28, 3.58], [12.75, 12.84, 7.38], [1.19, 7.01, 10.92], [4.39, 0.42, 1.7]], "In": [[13.45, 10.04, 12.86], [8.4, 3.5, 11.97], [10.43, 4.99, 8.76], [8.81, 1.17, 8.02], [4.74, 0.23, 6.66], [8.73, 4.65, 1.5], [11.87, 1.61, 9.93], [3.25, 10.31, 5.74], [7.26, 11.18, 7.49]], "Se": [[13.79, 6.7, 4.42], [4.68, 1.13, 11.91], [13.4, 1.19, 12.07], [8.93, 9.36, 6.53], [13.94, 0.26, 8.75], [2.16, 3.54, 11.73], [2.63, 12.84, 7.31], [10.89, 2.67, 7.57], [13.79, 10.69, 7.28], [12.16, 3.05, 4.47], [5.81, 12.27, 5.34], [12.28, 10.59, 3.75], [8.24, 6.34, 8.98], [10.85, 3.75, 11.18], [2.15, 13.7, 11.37], [13.14, 7.61, 13.57], [3.13, 2.35, 6.84], [10.35, 9.63, 0.76], [2.66, 6.16, 9.21], [7.16, 2.4, 9.87], [4.48, 1.46, 3.84], [4.74, 4.01, 0.3], [8.34, 11.85, 13.14], [6.96, 1.95, 6.2], [9.19, 13.02, 6.74], [5.77, 12.7, 1.66], [4.86, 9.85, 7.94], [5.87, 13.42, 8.94], [11.28, 5.8, 1.93], [10.03, 13.88, 10.1], [6.71, 8.95, 0.39], [5.1, 11.74, 12.3], [7.97, 10.2, 9.9], [2.96, 9.02, 13.98], [11.49, 10.67, 11.28], [2.08, 0.11, 1.28], [8.03, 5.56, 13.37], [10.24, 6.38, 5.7], [5.39, 8.52, 4.4], [1.66, 5.71, 0.62], [7.76, 1.35, 13.6], [12.68, 14.07, 5.36], [5.11, 8.15, 10.96], [7.24, 2.75, 2.64], [8.93, 11.81, 3.27], [10.6, 2.73, 0.31], [7.75, 6.65, 2.88], [14.03, 12.19, 14.13], [11.03, 13.6, 0.25], [0.54, 9.29, 10.45], [2.14, 10.74, 2.48], [12.82, 6.01, 8.44]]}}, "density": {"method": "The volume that VASP's r²SCAN+rVV10 gave after the learned potential's quench.", "known_error": "It was about 4% under the measured density in 32 chalcogenide glasses and films.", "g_per_cm3": 4.67}, "thermal_conductivity": {"method": "Calculated by the harmonic theory of Allen and Feldman, in r²SCAN+rVV10 without spin, by our plane-wave PAW DFT code. That relaxed the cell's atoms again at its volume, to 0.003 eV/Å, and found its force constants by perturbation theory, at 300 eV and Γ. They were interpolated to 4×4×4 wavevectors, with the long-ranged forces of the Born charges. A mode's diffusivity sums its couplings to the others by the heat flux, and we gave that sum's delta function a Gaussian's standard deviation of 0.42 meV, which is four spacings of the lower half of the modes. The modes have Bose–Einstein statistics, and the structure is frozen at every temperature. Anharmonicity, the long free paths of sound waves, any electrons' heat and a film's interfaces are left out.", "known_error": "It usually reads low, and it failed its check on changes. For about 35 chalcogenide glasses and films at room temperature, it gave a median of about 0.75 of the measured value, and 0.6 to 1.15 for eight in ten. Most bulk selenides read about 0.7, as did Ge₂Sb₂Te₅, the best-measured film, while one laboratory's films and two Te-rich glasses mostly read high. It followed the changes among bulk Ge–Ga–Se glasses, but among like tellurides it did worse than assuming none. Other temperatures are unchecked, and many such glasses soften or crystallise below 600 K.", "at_300_k_w_per_m_k": 0.153, "along_x_y_and_z_at_300_k_w_per_m_k": [0.174, 0.151, 0.136], "by_temperature_w_per_m_k": {"100 K": 0.138, "150 K": 0.147, "200 K": 0.151, "250 K": 0.152, "300 K": 0.153, "400 K": 0.155, "500 K": 0.155, "600 K": 0.155}}, "dielectric_response": {"method": "Perturbation theory in r²SCAN+rVV10 by our DFT code, on one shifted k-point, with the ions' part from the harmonic modes at Γ. One soft mode can dominate that part in a cell.", "known_error": "These weren't checked against measurements, and defect levels in a quenched cell's gap can inflate them. In 99 chalcogenide cells the electronic constant was a median 6% above that of a method in VASP, and the static one 9%.", "electronic_dielectric_constant": 8.5, "static_dielectric_constant": 14.2, "mean_born_charges_e": {"As": 1.05, "Ge": 2.26, "In": 3.05, "Se": -1.55}}, "run_times": ["r²SCAN+rVV10 relaxation, perturbation theory with a field and Allen–Feldman sums in our DFT code (100 atoms): 948 s on 16 vCPUs (AMD EPYC)."]}